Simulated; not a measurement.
{"formula": "La6SbAs2S3", "space_group": "C2/m", "property": "Bader charges", "method": {"name": "r²SCAN+rVV10, with Bader's analysis of the density", "program": "our DFT code", "known_error": "In our tests on over 100 crystals, our DFT code's and VASP's mean charges of an element differed by 0.01 e in the median, and by about 0.3 e at most, in perchlorates, where our DFT code's match a calculation with all the electrons."}, "notes": ["A Bader charge is not an oxidation state: in a salt it's usually smaller, and in an alloy it also counts how the atoms share the space.", "Our own script averages the atoms' charges, and gives any maximum of the density on a bond between two like atoms of a non-metal or metalloid to those atoms.", "Electrons between the atoms, as in an electride, count as an atom's unless the density has a maximum there.", "The values leave out spin–orbit coupling."], "values": {"mean_charges_e": {"La": 1.62, "Sb": -1.63, "As": -1.77, "S": -1.51}, "mean_basin_volumes_Å3": {"La": 23.1, "Sb": 40.1, "As": 34.8, "S": 29.9}}, "structure": {"cell": {"a": 18.707, "b": 4.314, "c": 8.59, "beta": 102.56}, "sites": [["La", "4i", 0.1667, 0, 0.5839], ["La", "4i", 0.172, 0, 0.0861], ["La", "4i", 0.5001, 0, 0.2652], ["Sb", "2a", 0, 0, 0], ["As", "4i", 0.3326, 0, 0.6659], ["S", "2c", 0, 0, 0.5], ["S", "4i", 0.3344, 0, 0.1678]], "relaxed_in": "r²SCAN+rVV10", "starting_structure": "a calculated one from the Alexandria database"}, "ground_state": {"method": "r²SCAN+rVV10", "program": "our DFT code", "energy_above_hull_meV_per_atom": 25, "magnetic_order": "none"}, "run_times": {"this_property": ["Our DFT code, r²SCAN+rVV10 single point with Bader charges (12 atoms, 288 k-points): 22 s on 16 vCPUs (AMD EPYC)."]}}